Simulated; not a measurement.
{"material": "amorphous SiO₂/largely crystalline HfO₂ with an oxide layer of 75% Ba and 25% Dy", "family": "dipole layers between amorphous silica and largely crystalline hafnia", "design": {"dopant": "Ba", "codopant": "Dy", "share": 25}, "added_cations_1e14_per_cm2": {"Ba": 5.44, "Dy": 1.81}, "method": "Learned potentials made this structure. NEP89 quenched the two films, and PET-MAD relaxed them, and then, with every mass set to 25 u, melted the middle of the stack at 5000 K, held it at 3200 K for 4.5 ps, cooled it to 1400 K in 9 ps and then to 100 K, and relaxed it. r²SCAN in our DFT code at 500 eV (PAW, Γ point, dipole correction) then relaxed it for up to 12 steps, towards 0.12 eV/Å. Atoms tagged 0 stayed where the potentials put them, and those tagged 2 moved as one body. The undoped stacks' and crystalline oxides' values were calculated beforehand in our DFT code, with the same PAW files. A threshold shift is the vacuum step of a blank, which is the same stack with a layer of HfO₂, less this stack's. The learned potential is poor for open 4f shells, so it melted Y in place of Dy, and only the DFT relaxation tells the two apart. There Dy is trivalent, with its 4f electrons held in the core, so their levels are left out of the gap.", "check_against_measurements": "This method missed its check: for six elements, differences between mean shifts were 0.32 V off, where 0.25 was allowed and predicting no change gives 0.44. That supports a large change's direction, and not its size. The other quantities are unchecked. No measured shift was compared for Ba. Measured with Dy alone, in other stacks: about −0.25 V from a 1 nm cap, of which an unknown share reached the interface (Van Elshocht et al., Journal of Vacuum Science and Technology B 27, 209, 2009).", "limits": "There is no silicon channel, gate metal or fixed charge, and the layer was put at the interface by hand. The potentials have no explicit long-range electrostatics. PET-MAD's energies favour large dipoles more than r²SCAN's do, so it probably exaggerates differences between layers. The slab's free faces can set its gap. The melt's height is fixed by an assumed volume for each oxide, which the added thickness mostly repeats.", "note": "This is one small glass. Its step scatters from glass to glass by 0.6 to 1.2 V, depending on the layer, so only the mean of many is a prediction. A state's shares are as our DFT code divides it among the atoms, and another division would give other shares.", "caution": "Some of these results are doubtful; see the notes after them.", "zero_of_the_shifts": "The blank only adds HfO₂ to HfO₂, which should shift nothing, yet its vacuum step lies 0.26 ± 0.05 V from that of the stack with no layer, for an unknown cause. So the zero of these shifts is unsure by about that much, and those from the blank were mostly more negative than the measured ones.", "threshold_shift_of_all_cells_V": {"mean": -1.202, "standard_error": 0.08, "cells": 128, "mean_from_the_stack_with_no_layer": -0.937}, "r2SCAN": {"vacuum_step_hafnia_less_silica_eV": 0.467, "slab_gap_eV": 3.03, "highest_filled_state_shares": {"O": 0.93, "Si": 0.0, "Hf": 0.05, "Ba": 0.02, "Dy": 0.0}, "lowest_empty_state_shares": {"O": 0.56, "Si": 0.16, "Hf": 0.01, "Ba": 0.27, "Dy": 0.01}, "threshold_shift_V": -1.351, "largest_force_left_eV_per_angstrom": 0.286, "dopants": {"Ba": {"effective_coordination_number": 4.89, "oxygen_bond_angstrom": 2.665, "share_of_its_oxygens_on_Si": 0.48, "share_of_its_oxygens_on_Hf": 0.56}, "Dy": {"effective_coordination_number": 5.7, "oxygen_bond_angstrom": 2.289, "share_of_its_oxygens_on_Si": 0.5, "share_of_its_oxygens_on_Hf": 0.5}}, "Si_O_Si_bridges": 43, "oxygens_on_one_Si": 10, "O_O_bonds": 0}, "structure_from_the_learned_potentials": {"cell_angstrom": [10.5, 10.5, 30.0], "elements": "O Si O O O O Si O O O Si O O Si O O Si Si Si O O Si O O O Si Si O Si O O O Si O O Si Si O O Si O Si O Si O O O O Si Si O O Si O O Si O O Si O O O O O O O Si O O O Si O O O Hf O O O O O Hf O O Hf O O Hf O O O Hf O O O Hf O O O Hf O Hf O O O O O O O O O O O Hf O O Hf Hf Hf O O Hf O O Hf Hf Hf Hf Hf Hf Hf O O O Hf Hf Hf O O O O O O Hf O O Ba O Ba Ba Dy O O O Ba O Ba O O O Ba Dy", "tags": "01001000101100110111010010110011010010011000100000010010000101110110111111221222111211221221211221211122211212222211212222212122211111112111121211111111111111111", "positions_angstrom": [[7.891, 5.193, 6.613], [9.289, 1.765, 10.806], [6.822, 0.282, 8.343], [1.609, 0.13, 8.293], [1.168, 3.294, 12.819], [0.536, 1.276, 6.172], [8.693, 3.921, 7.277], [8.406, 7.182, 8.314], [1.345, 9.177, 11.685], [0.491, 7.145, 8.206], [8.752, 4.677, 10.374], [10.21, 1.674, 9.502], [2.058, 3.404, 5.663], [9.74, 7.282, 9.253], [9.699, 6.029, 10.401], [6.534, 8.901, 10.544], [4.563, 2.6, 8.552], [4.894, 0.439, 13.611], [2.498, 7.998, 11.59], [7.318, 5.093, 11.006], [5.439, 8.671, 8.046], [10.186, 9.308, 11.671], [3.94, 5.146, 5.524], [1.858, 6.798, 5.934], [2.804, 4.899, 10.119], [4.308, 0.776, 6.223], [5.838, 5.767, 11.352], [3.814, 10.486, 14.68], [6.03, 9.64, 9.196], [7.02, 7.79, 6.14], [5.949, 1.508, 14.179], [4.084, 1.087, 12.255], [7.302, 1.797, 8.609], [9.774, 8.621, 10.19], [4.41, 7.724, 5.778], [0.564, 7.515, 6.61], [5.626, 8.591, 11.914], [9.622, 7.086, 5.982], [4.414, 2.258, 5.474], [1.625, 3.112, 14.411], [5.934, 9.703, 13.066], [1.221, 1.483, 9.096], [6.127, 2.892, 8.649], [3.434, 6.524, 6.26], [5.069, 4.722, 12.298], [3.928, 3.719, 7.597], [5.436, 10.142, 5.866], [4.317, 1.161, 7.814], [8.194, 6.815, 6.734], [3.628, 3.622, 6.008], [8.135, 2.38, 7.325], [3.997, 8.612, 11.912], [0.884, 2.815, 6.592], [3.536, 6.479, 7.87], [2.156, 1.232, 10.439], [1.424, 10.497, 6.671], [8.848, 4.271, 8.838], [2.868, 0.084, 5.935], [5.616, 8.594, 6.429], [7.81, 1.691, 10.157], [0.703, 9.109, 6.353], [6.143, 7.091, 12.298], [3.234, 3.518, 14.206], [4.685, 10.376, 9.932], [10.112, 3.799, 6.504], [4.185, 2.46, 10.123], [3.451, 6.211, 9.478], [1.507, 2.741, 8.108], [5.039, 6.244, 10.034], [9.557, 8.585, 12.943], [3.771, 0.943, 10.679], [2.652, 7.521, 10.047], [3.259, 10.44, 17.36], [3.167, 1.054, 20.954], [10.153, 0.71, 22.996], [8.405, 10.093, 22.71], [7.028, 3.514, 20.599], [6.653, 9.771, 24.521], [8.404, 7.37, 22.517], [8.4, 2.12, 22.51], [1.328, 7.184, 20.321], [5.133, 9.234, 19.327], [10.006, 0.748, 20.852], [4.902, 8.624, 24.098], [10.211, 3.303, 20.04], [10.067, 6.204, 20.852], [1.402, 8.626, 24.102], [1.401, 4.847, 22.712], [8.468, 1.163, 18.664], [4.902, 10.094, 22.707], [8.402, 3.371, 24.096], [6.579, 6.715, 20.805], [8.403, 4.845, 22.71], [1.971, 3.318, 18.432], [3.343, 10.425, 19.39], [3.153, 2.079, 24.466], [3.157, 7.33, 24.474], [7.919, 6.139, 18.44], [6.652, 5.959, 23.001], [1.407, 0.68, 19.111], [10.082, 10.26, 18.942], [2.664, 8.342, 15.845], [4.9, 4.846, 22.711], [6.649, 7.331, 24.469], [6.651, 2.079, 24.464], [4.616, 6.769, 18.566], [3.262, 3.546, 20.553], [4.898, 7.371, 22.514], [10.459, 8.429, 19.578], [4.9, 2.12, 22.51], [10.149, 2.078, 24.469], [1.402, 10.095, 22.709], [3.152, 0.71, 22.995], [1.399, 7.373, 22.52], [6.744, 4.075, 16.28], [8.537, 2.28, 20.459], [8.404, 8.623, 24.1], [3.247, 4.86, 18.851], [3.151, 9.772, 24.522], [1.399, 2.122, 22.512], [4.901, 3.371, 24.096], [10.154, 9.77, 24.525], [10.15, 7.328, 24.478], [1.954, 10.186, 15.928], [10.152, 5.961, 23.004], [1.541, 2.428, 20.248], [1.4, 3.373, 24.098], [6.654, 0.708, 22.994], [3.151, 5.961, 23.003], [6.1, 5.457, 17.514], [3.213, 6.172, 20.836], [4.978, 1.337, 18.944], [6.718, 0.932, 20.835], [8.405, 7.19, 20.064], [4.725, 7.515, 20.398], [5.202, 2.725, 20.439], [6.651, 4.519, 24.524], [8.062, 9.084, 19.36], [1.592, 6.091, 18.708], [0.114, 10.003, 16.895], [5.835, 6.957, 16.119], [10.151, 4.518, 24.526], [6.719, 0.025, 18.909], [3.15, 4.519, 24.526], [2.828, 8.655, 20.184], [0.01, 5.879, 13.177], [6.391, 10.011, 16.975], [6.936, 3.681, 13.93], [10.27, 4.536, 17.691], [4.671, 8.532, 17.01], [9.677, 0.457, 11.696], [9.271, 3.387, 11.315], [1.543, 1.628, 15.128], [8.148, 9.61, 15.21], [0.786, 4.302, 15.179], [3.592, 6.098, 14.828], [5.228, 4.17, 18.979], [3.969, 4.852, 16.942], [2.177, 6.778, 12.584], [4.419, 2.332, 16.482], [3.105, 3.679, 11.891]]}, "structure_after_r2SCAN": {"cell_angstrom": [10.5, 10.5, 30.0], "elements": "O Si O O O O Si O O O Si O O Si O O Si Si Si O O Si O O O Si Si O Si O O O Si O O Si Si O O Si O Si O Si O O O O Si Si O O Si O O Si O O Si O O O O O O O Si O O O Si O O O Hf O O O O O Hf O O Hf O O Hf O O O Hf O O O Hf O O O Hf O Hf O O O O O O O O O O O Hf O O Hf Hf Hf O O Hf O O Hf Hf Hf Hf Hf Hf Hf O O O Hf Hf Hf O O O O O O Hf O O Ba O Ba Ba Dy O O O Ba O Ba O O O Ba Dy", "tags": "01001000101100110111010010110011010010011000100000010010000101110110111111221222111211221221211221211122211212222211212222212122211111112111121211111111111111111", "positions_angstrom": [[7.891, 5.193, 6.613], [9.304, 1.773, 10.785], [6.822, 0.282, 8.343], [1.609, 0.13, 8.293], [1.149, 3.326, 12.466], [0.536, 1.276, 6.172], [8.693, 3.921, 7.277], [8.406, 7.182, 8.314], [1.421, 9.271, 11.585], [0.491, 7.145, 8.206], [8.777, 4.691, 10.368], [10.202, 1.69, 9.464], [2.058, 3.404, 5.663], [9.74, 7.282, 9.253], [9.76, 6.018, 10.364], [6.604, 8.896, 10.486], [4.563, 2.6, 8.552], [5.083, 0.68, 13.485], [2.608, 8.134, 11.501], [7.402, 5.203, 11.035], [5.439, 8.671, 8.046], [10.256, 9.351, 11.642], [3.94, 5.146, 5.524], [1.858, 6.798, 5.934], [2.863, 5.02, 10.117], [4.308, 0.776, 6.223], [5.927, 5.861, 11.409], [4.186, 10.56, 14.636], [6.03, 9.64, 9.196], [7.02, 7.79, 6.14], [5.896, 1.978, 13.897], [4.032, 1.176, 12.246], [7.302, 1.797, 8.609], [9.802, 8.62, 10.182], [4.41, 7.724, 5.778], [0.564, 7.515, 6.61], [5.731, 8.739, 11.894], [9.622, 7.086, 5.982], [4.414, 2.258, 5.474], [1.356, 3.281, 14.099], [6.1, 9.992, 12.851], [1.221, 1.483, 9.096], [6.127, 2.892, 8.649], [3.434, 6.524, 6.26], [5.17, 4.829, 12.356], [3.928, 3.719, 7.597], [5.436, 10.142, 5.866], [4.317, 1.161, 7.814], [8.194, 6.815, 6.734], [3.628, 3.622, 6.008], [8.135, 2.38, 7.325], [4.093, 8.714, 11.945], [0.884, 2.815, 6.592], [3.536, 6.479, 7.87], [2.159, 1.228, 10.407], [1.424, 10.497, 6.671], [8.848, 4.271, 8.838], [2.868, 0.084, 5.935], [5.616, 8.594, 6.429], [7.822, 1.679, 10.143], [0.703, 9.109, 6.353], [6.198, 7.226, 12.326], [2.808, 4.122, 14.138], [4.723, 10.421, 9.962], [10.112, 3.799, 6.504], [4.159, 2.509, 10.106], [3.554, 6.302, 9.484], [1.507, 2.741, 8.108], [5.136, 6.29, 10.051], [9.715, 8.593, 12.928], [3.762, 0.993, 10.68], [2.832, 7.692, 9.961], [3.3, 10.928, 17.018], [3.406, 1.837, 20.506], [10.372, 1.486, 22.554], [8.624, 10.87, 22.268], [7.225, 4.258, 20.158], [6.872, 10.548, 24.079], [8.623, 8.147, 22.076], [8.62, 2.897, 22.068], [1.546, 7.908, 19.912], [5.351, 9.974, 18.916], [10.198, 1.513, 20.445], [5.121, 9.401, 23.657], [10.421, 4.035, 19.617], [10.282, 6.913, 20.405], [1.621, 9.402, 23.66], [1.62, 5.624, 22.27], [8.674, 1.916, 18.24], [5.121, 10.871, 22.265], [8.621, 4.148, 23.654], [6.818, 7.478, 20.331], [8.622, 5.622, 22.268], [2.193, 4.048, 17.961], [3.54, 11.121, 18.998], [3.373, 2.855, 24.024], [3.376, 8.107, 24.032], [8.23, 7.015, 17.939], [6.872, 6.736, 22.559], [1.601, 1.423, 18.714], [10.252, 10.998, 18.622], [2.683, 8.654, 15.544], [5.119, 5.623, 22.269], [6.868, 8.108, 24.027], [6.87, 2.856, 24.022], [4.795, 7.491, 18.126], [3.45, 4.309, 20.105], [5.118, 8.148, 22.072], [10.619, 9.204, 19.378], [5.119, 2.897, 22.068], [10.368, 2.854, 24.027], [1.621, 10.872, 22.267], [3.371, 1.486, 22.553], [1.618, 8.15, 22.078], [7.143, 4.792, 16.01], [8.72, 3.031, 20.033], [8.623, 9.4, 23.658], [3.456, 5.62, 18.428], [3.37, 10.548, 24.08], [1.618, 2.899, 22.07], [5.12, 4.148, 23.654], [10.373, 10.547, 24.083], [10.369, 8.105, 24.036], [1.985, 10.463, 15.652], [10.371, 6.738, 22.562], [1.76, 3.167, 19.822], [1.62, 4.15, 23.656], [6.873, 1.485, 22.552], [3.37, 6.738, 22.561], [6.345, 6.14, 17.178], [3.428, 6.911, 20.391], [5.15, 2.071, 18.455], [6.911, 1.687, 20.375], [8.669, 7.984, 19.678], [4.945, 8.248, 19.954], [5.389, 3.446, 20.006], [6.87, 5.296, 24.082], [8.285, 9.828, 18.803], [1.776, 6.824, 18.281], [0.25, 10.396, 16.682], [6.193, 7.673, 15.799], [10.371, 5.295, 24.084], [6.9, 0.79, 18.43], [3.369, 5.296, 24.084], [3.041, 9.38, 19.793], [0.09, 6.085, 13.011], [6.594, 10.639, 16.564], [7.717, 3.596, 14.014], [10.407, 5.2, 17.361], [4.833, 9.242, 16.544], [9.723, 0.473, 11.66], [9.244, 3.388, 11.288], [1.637, 1.787, 14.712], [8.457, 9.05, 15.793], [0.114, 4.125, 14.78], [4.035, 6.628, 14.381], [5.437, 4.953, 18.634], [4.279, 5.508, 16.529], [2.28, 6.872, 12.427], [4.275, 2.945, 16.065], [3.182, 3.836, 11.88]]}, "notes_on_the_results": {"known_limit": "Where our DFT code holds a lanthanide's 4f shell in the core, it uses pslibrary's PAW files with an added f projector. That projector was set by agreement with VASP, so a repeat in VASP isn't wholly independent. "}, "run_times": ["melt and quench of 2 cells with the learned potential PET-MAD, 64 runs (161 atoms): 2,192 to 5,043 s each on 4 vCPUs (AMD EPYC, Intel Xeon).", "r²SCAN relaxation in our DFT code, 128 runs (161 atoms): 113 to 1,314 s each on 16 vCPUs (AMD EPYC, Intel Xeon).", "HSE06 single point in our DFT code, 4 runs (161 atoms): 537 to 1,134 s each on 16 vCPUs (AMD EPYC, Intel Xeon)."]}